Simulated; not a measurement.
{"formula": "CaH2", "space_group": "Pnma", "property": "relaxed structure and ground state", "method": {"name": "PBE", "program": "dft", "in_general": "The crystal is relaxed with density functional theory in a plane-wave PAW code, using PBE, a GGA functional, with spin. DFT starts from a learned potential's guess (PET-MAD or PET-OMat) where that lies near the starting structure, and from the starting structure too where the guess goes far. A few collinear magnetic orders are tried wherever a moment survives, and the relaxation keeps the starting symmetry unless such an order lowers it. All this is at 0 K, for perfectly ordered crystals, without zero-point energy, spin–orbit coupling, a Hubbard U or long-range dispersion forces."}, "structure": {"cell": {"a": 5.901, "b": 3.571, "c": 6.766}, "sites": [["Ca", "4c", 0.2392, 0.25, 0.1103], ["H", "4c", 0.3556, 0.25, 0.4275], ["H", "4c", 0.4743, 0.25, 0.823]], "relaxed_in": "PBE", "starting_structure": "a measured one from the Crystallography Open Database", "before_relaxation": {"space_group": "Pnma", "cell": {"a": 5.97, "b": 3.602, "c": 6.834}, "sites": [["Ca", "4c", 0.2396, 0.25, 0.1099], ["H", "4c", 0.362, 0.25, 0.428], ["H", "4c", 0.471, 0.25, 0.828]]}}, "values": {"volume_Å3_per_atom": 11.88, "density_g_per_cm3": 1.96, "formation_energy_eV_per_atom": -0.564, "band_gap_eV": 3.01, "least_direct_gap_eV": 3.71, "magnetic_order": "none"}, "measured": ["Measured at 150 K: a = 5.970 Å, b = 3.602 Å and c = 6.834 Å (Lang et al., Journal of the American Chemical Society, 2010; COD 4103660). The relaxed volume is 3.0% smaller. In the measured cell, the relaxed fractional coordinates put every atom within 0.04 Å of its measured place."], "notes_on_the_results": {"notes": ["Relaxed CaH₂: space group Pnma, 12 atoms in the primitive cell, 11.88 Å³ per atom, 1.96 g/cm³", "Neighbours: Ca has 9 H at 2.24 to 2.62 Å. H1 has 4 Ca (2 at 2.24, 1 at 2.25 and 1 at 2.28 Å). H2 has 5 Ca (1 at 2.39, 2 at 2.50 and 2 at 2.62 Å). The shortest Ca–Ca distance is 3.50 Å.", "Formation energy: −0.564 eV per atom, from fcc Ca (space group Fm-3m) and H₂ molecules.", "Magnetism: no moments survive from a start with parallel spins.", "Band gap (PBE): 3.01 eV, indirect, from a point near k = (0.33, 0, 0) to a point near k = (0.43, 0.37, 0). The least direct gap is 3.71 eV, at a point near k = (0.2, 0, 0.33). Here k is in the reciprocal axes of the conventional cell."]}, "run_times": {"this_calculation": ["PBE single point, 2 runs (12 atoms): 8 s (60 k-points, spin-polarised) and 9 s (280 k-points) on 4 vCPUs (Intel Xeon).", "PBE relaxation (12 atoms, 60 k-points, 5 steps): 6 s on 4 vCPUs (Intel Xeon).", "PBE single point with band energies, 4 runs (12 atoms, 60 k-points): from 4 s (bands at 10 k-points) to 9 s (bands at 103 k-points) on 4 vCPUs (Intel Xeon), summing to 25 s.", "Together these used 3.2 vCPU-minutes."]}}